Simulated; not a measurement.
{"formula": "GaAl4Sb5", "space_group": "Imm2", "property": "quasiparticle band gap", "method": {"name": "G₀W₀ from r²SCAN, without phonons or spin–orbit coupling, but for the values that name the coupling", "program": "dft", "known_error": "In our tests on 16 semiconductors with heavy atoms, none an oxide, G₀W₀ from r²SCAN missed the measured band gap by 0.2 eV on average without spin–orbit coupling, and by 0.13 with it."}, "notes": ["For the gap with spin–orbit coupling, each band edge is moved as the coupling moves it in r²SCAN.", "The DFT code gives the quasiparticle levels, and our own scripts extrapolate them in plane waves and k-points and interpolate them onto a denser mesh of k-points.", "Coordinates of k are in the reciprocal axes of the conventional cell."], "values": {"band_gap_eV": 1.78, "gap_type": "indirect", "valence_top_at": "Γ", "conduction_bottom_at": "near k = (0, 0, 0.4)", "least_direct_gap_eV": 2.01, "least_direct_gap_at": "Γ", "numerical_error_eV": 0.07, "quasiparticle_weight_at_valence_top": 0.78, "quasiparticle_weight_at_conduction_bottom": 0.78, "gap_between_the_same_states_in_r²SCAN_eV": 1.31, "gap_between_the_same_states_with_bare_exchange_eV": 5.9, "band_gap_with_spin_orbit_eV": 1.57, "least_direct_gap_with_spin_orbit_eV": 1.8}, "measured": ["Measured on Al0.8Ga0.2Sb (alloy, F-43m): band gap 1.49 eV (300 K, cast ingot, p-type 8.6e17 to 2.8e18 cm-3, optical)."], "structure": {"cell": {"a": 4.35, "b": 21.729, "c": 6.142}, "sites": [["Ga", "2a", 0, 0, 0], ["Al", "4d", 0, 0.1996, 0.0005], ["Al", "4d", 0, 0.4004, 0.0001], ["Sb", "2b", 0, 0.5, 0.7476], ["Sb", "4d", 0, 0.0994, 0.7503], ["Sb", "4d", 0, 0.2999, 0.7506]], "relaxed_in": "r²SCAN+rVV10", "starting_structure": "a calculated one from the Materials Project"}, "ground_state": {"method": "r²SCAN+rVV10", "program": "dft", "energy_above_hull_meV_per_atom": 1, "band_gap_eV": 1.28, "band_gap_with_spin_orbit_eV": 1.06, "magnetic_order": "none"}, "notes_on_the_results": {"notes": ["G₀W₀ starts from r²SCAN without rVV10, whose gap on this structure is 1.30 eV.", "On 48 k-points, with the screening and the empty bands cut off at 100 eV, G₀W₀'s gap is an unconverged 1.76 eV. Extrapolating the mesh, from 25 and 48 points, changes that by +0.02 eV. Extrapolating the basis, by runs with harder PAW files and cutoffs of up to 260 eV on a coarser mesh, and by a remainder that is fitted to higher cutoffs in small cells, changes it by 0.00 eV. An edge lies between the mesh's points, where the correction is interpolated. The numerical error is about ±0.07 eV, mostly from the basis."]}, "run_times": {"this_property": ["G₀W₀@r²SCAN quasiparticle energies with their ground state, 3 runs (10 atoms): from 48 s (48 k-points, 709 bands, 100 eV screening cutoff) to 69 s (4 k-points, 2,849 bands, 260 eV screening cutoff) on 16 vCPUs, summing to 2.9 min.", "G₀W₀@r²SCAN quasiparticle energies with their ground state, 3 runs (10 atoms, 4 k-points): from 10 s (709 bands, 100 eV screening cutoff) to 56 s (1,482 bands, 165 eV screening cutoff) on 4 vCPUs (AMD EPYC), summing to 94 s.", "r²SCAN+rVV10 single point with band energies, 2 runs (10 atoms, 36 k-points): 9 s (bands at 16 k-points) and 9 s (bands at 1 k-point) on 4 vCPUs (Intel Xeon 6975P-C).", "r²SCAN single point, 2 runs (10 atoms): 7 s (36 k-points) and 18 s (200 k-points) on 4 vCPUs (Intel Xeon).", "r²SCAN single point with band energies, 4 runs (10 atoms, 36 k-points): from 9 s (bands at 10 k-points) to 20 s (bands at 62 k-points) on 4 vCPUs (Intel Xeon), summing to 56 s.", "r²SCAN+SOC single point with band energies (10 atoms, 36 k-points, with a search for the band edges over many further k-points): 48 s on 4 vCPUs (Intel Xeon 6975P-C).", "Together these used 62 vCPU-minutes."]}}